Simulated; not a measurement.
{"formula": "Cs2InSb", "space_group": "Amm2", "property": "electric field gradients and quadrupole couplings", "method": {"name": "r²SCAN+rVV10", "program": "dft", "known_error": "In our tests on 74 crystals, 83 quadrupole couplings of various elements lay typically 10% from the measured ones, and within 25% four times in five, though small ones can be far off."}, "notes": ["The gradients are for atoms at rest. Vzz is the tensor's principal value of largest size. A coupling is the size of eQVzz/h, for the isotope's tabulated quadrupole moment Q (Stone, IAEA, INDC(NDS)-0833, 2021). A site's number counts its element's sites in the structure's order.", "Spin–orbit coupling is left out, which can move the gradients at and beside In and Sb. In our tests it moved some heavy elements' by next to nothing, and Bi's in Bi₂Se₃ by over half."], "caution": "The crystal's structure or ground state is in some doubt; see the notes after the results.", "values": {"sites": {"Cs1": {"Vzz_1e21_V_per_m2": -5.01, "asymmetry": 0.04, "isotope": "133Cs", "quadrupole_coupling_size_MHz": 0.415, "highest_NQR_line_MHz": 0.089}, "Cs2": {"Vzz_1e21_V_per_m2": 9.51, "asymmetry": 0.22, "isotope": "133Cs", "quadrupole_coupling_size_MHz": 0.788, "highest_NQR_line_MHz": 0.168}, "In": {"Vzz_1e21_V_per_m2": 29.1, "asymmetry": 0.31, "isotope": "115In", "quadrupole_coupling_size_MHz": 543, "highest_NQR_line_MHz": 89.8}, "Sb": {"Vzz_1e21_V_per_m2": 5.6, "asymmetry": 0.62, "Vzz_axis": "along a", "isotope": "121Sb", "quadrupole_coupling_size_MHz": 73.5, "highest_NQR_line_MHz": 20.7}}}, "structure": {"cell": {"a": 4.6, "b": 5.828, "c": 14.31}, "sites": [["Cs", "2a", 0, 0, 0], ["Cs", "2b", 0.5, 0, 0.3003], ["In", "2a", 0, 0, 0.7075], ["Sb", "2b", 0.5, 0, 0.5843]], "relaxed_in": "r²SCAN+rVV10", "starting_structure": "a calculated one from the Alexandria database"}, "ground_state": {"method": "r²SCAN+rVV10", "program": "dft", "energy_above_hull_meV_per_atom": 86, "magnetic_order": "none"}, "notes_on_the_results": {"notes": ["By Löwdin's projections, Sb's p orbital along the axis of Vzz holds 1.13 electrons, and the two across it 1.28 each on average. These counts move charge from anions to cations, so they compare only between sites with like neighbours, and to about 0.03 electron. In our tests an imbalance of under 0.2 electron followed the gradient poorly.", "The remaining notes are on the crystal's structure and ground state.", "In r²SCAN+rVV10, a gap as narrow as this crystal's is often half the real one, or less."]}, "run_times": {"this_property": ["r²SCAN+rVV10 single point with electric field gradients (4 atoms, 200 k-points): 9 s on 4 vCPUs (AMD EPYC).", "r²SCAN+rVV10 single point (4 atoms, 200 k-points): 10 s on 4 vCPUs (AMD EPYC).", "Together these used 76 vCPU-seconds."]}}